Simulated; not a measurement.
{"formula": "BiInSe2", "space_group": "R3m", "property": "surface energy and band edges", "of": {"face": "(1 0 -1 1)", "terminations": ["half a plane of Bi, with Se at 1.47 Å beneath it as cut", "half a plane of Bi, with In at 0.63 Å beneath it as cut"]}, "method": {"name": "r²SCAN+rVV10 on a slab", "program": "dft"}, "notes": ["The cut leaves half of one plane on each side, and a face that ends in a whole plane can have very different values.", "The cut breaks 9.1 Bi–Se (2.89 to 3.03 Å) and 6.1 In–Se (3.03 to 3.47 Å) bonds per nm², for the two new faces together.", "The slab's two sides differ, so its energy and stress are their means, and any pair of numbers is in the order of the terminations.", "The slab is bare and stoichiometric. A learned potential (PET-OMat) chose its cut.", "The values leave out spin–orbit coupling.", "The remaining notes are on the crystal's structure and ground state.", "The ground state's two gaps alone don't show whether spin–orbit coupling has inverted the bands.", "Without spin–orbit coupling, the gap in r²SCAN+rVV10 of a compound of Pb, Bi or Po can be far wider than the real one, as it is in PbTe and Bi₂Te₃.", "With spin–orbit coupling a gap in r²SCAN+rVV10 is usually too narrow, unless the bands are inverted, so it needn't be nearer the real one than the gap without."], "caution": "Some of these results are doubtful; see the notes after them.", "values": {"mean_surface_energy_J_per_m2": null, "ionisation_energy_eV": null, "electron_affinity_eV": null}, "structure": {"cell": {"a": 4.157, "c": 23.44}, "sites": [["Bi", "3a", 0, 0, 0], ["In", "3a", 0, 0, 0.1759], ["Se", "3a", 0, 0, 0.4023], ["Se", "3a", 0, 0, 0.5879]], "relaxed_in": "r²SCAN+rVV10", "starting_structure": "a calculated one from the Alexandria database", "slab": {"atoms": 48, "thickness_A": 21.4, "surface_cell": {"a": 8.17, "b": 8.31, "gamma": 75.3}}}, "ground_state": {"method": "r²SCAN+rVV10", "program": "dft", "energy_above_hull_meV_per_atom": 115, "magnetic_order": "none"}, "notes_on_the_results": {"notes": ["As cut, the slab has an electric field inside, from a polar cut or from charge that passes between its sides, and it wasn't relaxed. Another termination of this face needn't have one. Such a field tilts a slab's levels, and makes its energy depend on its thickness. So its figures are unreliable, and none is given as a value.", "The remaining notes are on the crystal's structure and ground state.", "Another structure of this formula, one built by analogy with a form of TlBiSe₂, in space group R-3m, lies 26 meV per atom below the crystal."], "on_the_method": {"known_error": "None applies, since it gives no value."}}, "run_times": {"this_property": ["The learned potential PET-OMat, first guess at the structure, which DFT may not use (4 atoms): 7 s on 4 vCPUs (AMD EPYC).", "The learned potential PET-OMat, screening and relaxations of candidate slabs, 5 runs (at most 128 atoms): from 32 s (1 face) to 1.8 min (13 faces) on 16 vCPUs, summing to 4.7 min.", "r²SCAN+rVV10 single point, 26 runs: from 26 s (12 atoms, 169 k-points, cell with vacuum) to 8.1 min (64 atoms, 39 k-points, cell with vacuum) on 16 vCPUs, summing to 54 min.", "r²SCAN+rVV10 single point, 14 runs: from 6 s (4 atoms, 245 k-points) to 2.3 min (4 atoms, 1,729 k-points) on 4 vCPUs, summing to 7.8 min.", "r²SCAN+rVV10 relaxation in a fixed cell, 2 runs (12 k-points, cell with vacuum, 6 steps): 66 s (40 atoms) and 85 s (56 atoms) on 16 vCPUs (AMD EPYC).", "r²SCAN+rVV10 single point with band energies (56 atoms, 14 k-points, bands at 21 k-points, cell with vacuum): 5.6 min on 16 vCPUs (Intel Xeon).", "r²SCAN+rVV10 single point with band energies (4 atoms, 196 k-points, bands at 1 k-point): 4 s on 4 vCPUs (AMD EPYC).", "HSE06 single point with band energies (4 atoms, 196 k-points, bands at 7 k-points): 24 s on 16 vCPUs (AMD EPYC).", "HSE06 single point (40 atoms, 4 k-points, cell with vacuum): 4.5 min on 16 vCPUs (Intel Xeon).", "Together these used 20 vCPU-hours.", "These runs were for 10 cuts of its faces together."]}}